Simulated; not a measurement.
{"formula": "C6H6CeNO8S", "space_group": "P-1", "property": "magnetic ground state among collinear orders", "method": {"name": "r²SCAN+rVV10", "program": "dft", "known_error": "On compounds of Ce, Yb and the actinides in our tests, it told rightly whether a magnet has a net moment or is an antiferromagnet in 29 of 41, and gave moments to 30 of 43 that have no magnetic order."}, "notes": ["The moments are spins alone, and a site's is that within a sphere whose radius is about 0.4 of its atom's shortest bond.", "r²SCAN leaves the 4f electron of trivalent Ce at the Fermi level, which can make an insulator a metal. A partly filled 4f shell has several states in r²SCAN, and a calculation can end in one that is up to 0.1 eV per atom above the lowest.", "Beside the open 4f shell of trivalent Ce, Eu or Yb, the gap in r²SCAN+rVV10 usually opens at the 4f levels, and was 4 to 8 times too narrow in our tests on five oxides.", "The moment on Ce is the spin alone, without the orbital moment, which opposes the spin and is usually larger."], "caution": "Some of these results are doubtful; see the notes after them.", "structure": {"cell": {"a": 6.576, "b": 7.275, "c": 10.302, "alpha": 77.25, "beta": 86.26, "gamma": 92.04}, "sites": [["N", "2i", 0.1999, 0.1264, 0.3545], ["H", "2i", 0.1451, 0.4618, 0.777], ["H", "2i", 0.1842, 0.8448, 0.3499], ["H", "2i", 0.2233, 0.4057, 0.3633], ["H", "2i", 0.2943, 0.3252, 0.6092], ["H", "2i", 0.2693, 0.742, 0.5898], ["H", "2i", 0.3115, 0.6109, 0.8023], ["Ce", "2i", 0.3289, 0.2337, 0.0146], ["C", "2i", 0.2142, 0.9421, 0.4131], ["C", "2i", 0.2356, 0.2637, 0.4216], ["C", "2i", 0.2729, 0.2159, 0.5542], ["C", "2i", 0.2587, 0.8904, 0.5448], ["C", "2i", 0.2837, 0.0269, 0.6188], ["C", "2i", 0.3236, 0.9806, 0.7635], ["O", "2i", 0.039, 0.7367, 0.0066], ["O", "2i", 0.1049, 0.635, 0.2394], ["O", "2i", 0.1428, 0.1729, 0.233], ["O", "2i", 0.2869, 0.4792, 0.7974], ["O", "2i", 0.2639, 0.0956, 0.8294], ["O", "2i", 0.3316, 0.8743, 0.0921], ["O", "2i", 0.3371, 0.5596, 0.0664], ["O", "2i", 0.4195, 0.8342, 0.8071], ["S", "2i", 0.1958, 0.701, 0.1031]], "relaxed_in": "r²SCAN+rVV10", "starting_structure": "a measured one from the Crystallography Open Database"}, "values": {"magnetic_order": "ferromagnetic", "kind_of_order_is_decided_in_this_method": false, "net_moment_μB_per_formula_unit": 1.0, "magnetisation_T": 0.049, "site_moments_μB": {"Ce": 0.94}, "list_of_orders": [{"order": "parallel spins", "energy_meV_per_magnetic_atom": 0}, {"order": "spins opposed in none of the Ce–Ce pairs at 4.20 Å, none at 4.35 Å, none at 5.47 Å and all at 10.25 Å", "energy_meV_per_magnetic_atom": 0.0}, {"order": "spins opposed in none of the Ce–Ce pairs at 4.20 Å, none at 4.35 Å, all at 5.47 Å and all at 10.25 Å", "energy_meV_per_magnetic_atom": 0.1}, {"order": "spins opposed in none of the Ce–Ce pairs at 4.20 Å, all at 4.35 Å, all at 5.47 Å and all at 10.25 Å", "energy_meV_per_magnetic_atom": 0.1}, {"order": "spins opposed in all of the Ce–Ce pairs at 4.20 Å, all at 4.35 Å, none at 5.47 Å and all at 10.25 Å", "energy_meV_per_magnetic_atom": 0.4}]}, "ground_state": {"method": "r²SCAN+rVV10", "program": "dft", "energy_above_hull_meV_per_atom": 206}, "notes_on_the_results": {"notes": ["By their coarse meshes of k-points, the list's energies can be several meV off.", "The lowest orders that were compared lie within 1 meV per magnetic atom of each other, so in this method the crystal would order only below about 10 K, if at all, unless other pairs of spins couple more strongly.", "One compound that might be among its lowest competing phases, Ce₂(SO₄)₃·4H₂O (space group P2_1/c, with 116 atoms in its primitive cell), went uncalculated, so the energy above the hull may be too low.", "The magnetic order is undecided, since the lowest states are too close to rank with confidence. One of them has opposed spins and no net moment, and the values are for another.", "This is the lowest state found from 17 collinear starts. The list's distances and energies, per Ce, are from rougher runs with fewer k-points, on the structure relaxed from parallel spins. With the full k-points, and relaxed only where that promised a gain, the best other state lies within 0.1 meV per Ce of it. The list leaves out further states, from +0.1 up."]}}